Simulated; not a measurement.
{"formula": "Mg5Pt3", "space_group": "C2/m", "property": "orbital make-up of the electronic states", "method": {"name": "r²SCAN, with Löwdin's projections of the states", "program": "our DFT code", "known_error": "In our tests on 61 crystals, our DFT code and VASP agreed within 0.05 eV on a centre and 1 point on a share nine times in ten, but another choice of orbitals often changes a share by 10 to 60% of itself, and typically moves a centre by 0.1 eV, or by 0.3 for an early metal's d and 0.7 for a metal's p."}, "notes": ["Our DFT code projects the states on free atoms' orbitals, made orthogonal by Löwdin's method, and our own script averages over energy, so counts and shares are approximate.", "A shell's centre is the mean energy of the middle 80% of its filled states, over all its element's atoms, and its marks are the means around their 10% and 90% points. Its count includes its share of the bonds, so a formally empty shell has one too.", "Energies are from the Fermi level, and states are counted down to −12 eV. A shell may have gaps between its marks, so its centre is a mean and needn't be a level. Weight in a distant band can pull a mark far out, and the centre too.", "Densities of states are of both spins, and are converged to about 5%, except beside narrow peaks and in dips. Those at the Fermi level are averaged over about 0.1 eV, so beside a steep edge they take in its tail.", "These states are calculated without spin–orbit coupling, which would split Pt 5d."], "caution": "Some of these results are doubtful; see the notes after them.", "structure": {"cell": {"a": 5.427, "b": 14.43, "c": 7.479, "beta": 106.5}, "sites": [["Mg", "4i", 0.2456, 0, 0.4863], ["Mg", "8j", 0.1282, 0.3198, 0.7053], ["Mg", "8j", 0.1853, 0.1042, 0.8606], ["Pt", "4g", 0, 0.25, 0], ["Pt", "4h", 0, 0.1608, 0.5], ["Pt", "4i", 0.4015, 0, 0.1717]], "relaxed_in": "r²SCAN", "starting_structure": "a calculated one from the Alexandria database"}, "values": {"filled_shells": {"Pt 5d": {"electrons_per_atom": 9.5, "centre_eV": -3.16, "lower_mark_eV": -4.5, "upper_mark_eV": -2.0}}, "states_at_the_fermi_level_per_eV_per_atom": 0.31, "mean_states_per_eV_per_atom_in_ranges_from_the_fermi_level": {"−1.5 to 0 eV": 0.33, "−0.3 to 0 eV": 0.31, "0 to 0.3 eV": 0.34, "0 to 1.5 eV": 0.29}, "shares_at_the_fermi_level_percent": {"Pt 5d": 17, "the rest": 83}, "states_at_the_fermi_level_per_eV_per_atom_of_its_element": {"Pt 5d": 0.14}}, "ground_state": {"method": "r²SCAN", "program": "our DFT code", "energy_above_hull_meV_per_atom": 42, "magnetic_order": "none"}, "notes_on_the_results": {"notes": ["Within 1.5 eV of the Fermi level the density of states, per eV and atom and averaged over about 0.1 eV, is highest (0.50) at −1.45 eV. Within 1.5 eV of the Fermi level it is lowest (0.20) at the upper end of that range.", "The rest of the states lies in shells that aren't named, such as most elements' outer s, or in no orbital, as between the atoms. At the Fermi level it is so large that the named shells are a poor description. Most metals' empty p shells aren't projected on, so their neighbours' counts and shares take in part of that weight."]}, "run_times": {"this_property": ["Our DFT code, r²SCAN single point with density of states (16 atoms, 245 k-points, 1,764-point k-mesh for the density of states): 58 s on 16 vCPUs (AMD EPYC)."]}}